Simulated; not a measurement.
{"formula": "V3S5", "space_group": "P1", "property": "infrared spectrum", "method": {"name": "r²SCAN+U (U = 1 eV on V), from the harmonic vibrations at Γ and the Born charges, with those charges from Berry phases, and with the electronic permittivity in PBEsol+U (U = 2.4 eV on V)", "program": "dft", "known_error": "In our tests of r²SCAN on 200 measured infrared and Raman lines of 41 crystals, half of the frequencies were within 1.6% and nine in ten within 7%, soft ones worst, but no intensity was compared with a measurement; none of those tests was on a magnet or was in r²SCAN+U."}, "notes": ["By symmetry, the optical modes are 45A, seen in both Raman and infrared spectra.", "Only a few kinds of bond are examined in naming a mode's motion, so it may also stretch others.", "The lines are at their harmonic, transverse frequencies. Stability away from Γ wasn't calculated. Intensities are areas, averaged over directions and for a mole of the formula as it's written. A relative one has the largest as 100. Only the main shares of the kinetic energy are given.", "The remaining notes are on the crystal's structure and ground state.", "r²SCAN can choose the wrong magnetic order, or give one to a crystal that really has none."], "caution": "Some of these results are doubtful; see the notes after them.", "values": {"infrared_active_lines": 45, "strongest_line_cm-1": 151, "its_intensity_km_per_mol": 394, "total_intensity_km_per_mol": 3326, "highest_polar_longitudinal_frequency_cm-1": 433, "lines": [{"frequency_cm-1": 116, "symmetry": "A", "relative_intensity": 2, "raman_active": true, "kinetic_energy": "V 54%, S 46%"}, {"frequency_cm-1": 130, "symmetry": "A", "relative_intensity": 9, "raman_active": true, "kinetic_energy": "S 52%, V 48%"}, {"frequency_cm-1": 151, "symmetry": "A", "relative_intensity": 100, "raman_active": true, "kinetic_energy": "S 57%, V 43%"}, {"frequency_cm-1": 159, "symmetry": "A", "relative_intensity": 27, "raman_active": true, "kinetic_energy": "S 56%, V 44%"}, {"frequency_cm-1": 169, "symmetry": "A", "relative_intensity": 30, "raman_active": true, "kinetic_energy": "V 57%, S 43%"}, {"frequency_cm-1": 172, "symmetry": "A", "relative_intensity": 6, "raman_active": true, "kinetic_energy": "V 68%, S 32%"}, {"frequency_cm-1": 176, "symmetry": "A", "relative_intensity": 36, "raman_active": true, "kinetic_energy": "V 52%, S 48%"}, {"frequency_cm-1": 185, "symmetry": "A", "relative_intensity": 3, "raman_active": true, "kinetic_energy": "V 59%, S 41%"}, {"frequency_cm-1": 191, "symmetry": "A", "relative_intensity": 33, "raman_active": true, "kinetic_energy": "V 64%, S 36%"}, {"frequency_cm-1": 195, "symmetry": "A", "relative_intensity": 3, "raman_active": true, "kinetic_energy": "V 57%, S 43%"}, {"frequency_cm-1": 203, "symmetry": "A", "relative_intensity": 6, "raman_active": true, "kinetic_energy": "S 57%, V 43%"}, {"frequency_cm-1": 204, "symmetry": "A", "relative_intensity": 51, "raman_active": true, "kinetic_energy": "V 58%, S 42%"}, {"frequency_cm-1": 206, "symmetry": "A", "relative_intensity": 9, "raman_active": true, "kinetic_energy": "S 64%, V 36%"}, {"frequency_cm-1": 222, "symmetry": "A", "relative_intensity": 19, "raman_active": true, "kinetic_energy": "S 69%, V 31%"}, {"frequency_cm-1": 226, "symmetry": "A", "relative_intensity": 6, "raman_active": true, "kinetic_energy": "S 62%, V 38%"}, {"frequency_cm-1": 232, "symmetry": "A", "relative_intensity": 25, "raman_active": true, "kinetic_energy": "S 68%, V 32%"}, {"frequency_cm-1": 242, "symmetry": "A", "relative_intensity": 39, "raman_active": true, "kinetic_energy": "S 59%, V 41%"}, {"frequency_cm-1": 253, "symmetry": "A", "relative_intensity": 87, "raman_active": true, "kinetic_energy": "S 86%"}, {"frequency_cm-1": 259, "symmetry": "A", "relative_intensity": 8, "raman_active": true, "kinetic_energy": "S 90%"}, {"frequency_cm-1": 267, "symmetry": "A", "relative_intensity": 5, "raman_active": true, "kinetic_energy": "S 88%"}, {"frequency_cm-1": 273, "symmetry": "A", "relative_intensity": 12, "raman_active": true, "kinetic_energy": "S 93%"}, {"frequency_cm-1": 279, "symmetry": "A", "relative_intensity": 3, "raman_active": true, "kinetic_energy": "S 94%"}, {"frequency_cm-1": 283, "symmetry": "A", "relative_intensity": 2, "raman_active": true, "kinetic_energy": "S 95%"}, {"frequency_cm-1": 287, "symmetry": "A", "relative_intensity": 9, "raman_active": true, "kinetic_energy": "S 94%"}, {"frequency_cm-1": 294, "symmetry": "A", "relative_intensity": 3, "raman_active": true, "kinetic_energy": "S 86%"}, {"frequency_cm-1": 297, "symmetry": "A", "relative_intensity": 2, "raman_active": true, "kinetic_energy": "S 79%, V 21%"}, {"frequency_cm-1": 300, "symmetry": "A", "relative_intensity": 0, "raman_active": true, "kinetic_energy": "S 70%, V 30%", "motion": "stretches V–S"}, {"frequency_cm-1": 307, "symmetry": "A", "relative_intensity": 27, "raman_active": true, "kinetic_energy": "S 77%, V 23%", "motion": "stretches V–S"}, {"frequency_cm-1": 315, "symmetry": "A", "relative_intensity": 10, "raman_active": true, "kinetic_energy": "S 82%, V 18%", "motion": "stretches V–S"}, {"frequency_cm-1": 329, "symmetry": "A", "relative_intensity": 16, "raman_active": true, "kinetic_energy": "S 54%, V 46%", "motion": "stretches V–S"}, {"frequency_cm-1": 330, "symmetry": "A", "relative_intensity": 8, "raman_active": true, "kinetic_energy": "S 63%, V 37%", "motion": "stretches V–S"}, {"frequency_cm-1": 338, "symmetry": "A", "relative_intensity": 13, "raman_active": true, "kinetic_energy": "S 57%, V 43%", "motion": "stretches V–S"}, {"frequency_cm-1": 343, "symmetry": "A", "relative_intensity": 20, "raman_active": true, "kinetic_energy": "S 51%, V 49%", "motion": "stretches V–S"}, {"frequency_cm-1": 346, "symmetry": "A", "relative_intensity": 3, "raman_active": true, "kinetic_energy": "S 51%, V 49%", "motion": "stretches V–S"}, {"frequency_cm-1": 353, "symmetry": "A", "relative_intensity": 31, "raman_active": true, "kinetic_energy": "S 54%, V 46%", "motion": "stretches V–S"}, {"frequency_cm-1": 357, "symmetry": "A", "relative_intensity": 63, "raman_active": true, "kinetic_energy": "V 52%, S 48%", "motion": "stretches V–S"}, {"frequency_cm-1": 362, "symmetry": "A", "relative_intensity": 3, "raman_active": true, "kinetic_energy": "V 50%, S 50%", "motion": "stretches V–S"}, {"frequency_cm-1": 366, "symmetry": "A", "relative_intensity": 38, "raman_active": true, "kinetic_energy": "S 65%, V 35%", "motion": "stretches V–S"}, {"frequency_cm-1": 369, "symmetry": "A", "relative_intensity": 2, "raman_active": true, "kinetic_energy": "S 52%, V 48%", "motion": "stretches V–S"}, {"frequency_cm-1": 378, "symmetry": "A", "relative_intensity": 27, "raman_active": true, "kinetic_energy": "S 73%, V 27%", "motion": "stretches V–S"}, {"frequency_cm-1": 385, "symmetry": "A", "relative_intensity": 12, "raman_active": true, "kinetic_energy": "S 69%, V 31%", "motion": "stretches V–S"}, {"frequency_cm-1": 387, "symmetry": "A", "relative_intensity": 5, "raman_active": true, "kinetic_energy": "S 66%, V 34%", "motion": "stretches V–S"}, {"frequency_cm-1": 390, "symmetry": "A", "relative_intensity": 1, "raman_active": true, "kinetic_energy": "S 68%, V 32%", "motion": "stretches V–S"}, {"frequency_cm-1": 395, "symmetry": "A", "relative_intensity": 9, "raman_active": true, "kinetic_energy": "S 71%, V 29%", "motion": "stretches V–S"}, {"frequency_cm-1": 430, "symmetry": "A", "relative_intensity": 23, "raman_active": true, "kinetic_energy": "V 53%, S 47%", "motion": "stretches V–S"}]}, "structure": {"cell": {"a": 5.58, "b": 7.111, "c": 7.831, "alpha": 110.8, "beta": 97.17, "gamma": 104.93}, "sites": [["V", "1a", 0, 0, 0], ["V", "1a", 0.0706, 0.2906, 0.8007], ["V", "1a", 0.199, 0.3956, 0.3934], ["V", "1a", 0.4132, 0.8019, 0.7985], ["V", "1a", 0.6073, 0.1938, 0.1935], ["V", "1a", 0.7992, 0.5981, 0.5958], ["S", "1a", 0.0444, 0.652, 0.8917], ["S", "1a", 0.1025, 0.9419, 0.7042], ["S", "1a", 0.241, 0.0559, 0.2922], ["S", "1a", 0.3029, 0.3407, 0.1008], ["S", "1a", 0.4331, 0.4503, 0.6921], ["S", "1a", 0.4956, 0.7369, 0.498], ["S", "1a", 0.6396, 0.852, 0.0928], ["S", "1a", 0.7032, 0.1454, 0.8996], ["S", "1a", 0.8427, 0.2525, 0.4946], ["S", "1a", 0.9007, 0.5402, 0.3026]], "relaxed_in": "r²SCAN", "starting_structure": "a guess, made by putting other elements into another crystal's structure, and relaxing or resizing it with learned potentials"}, "ground_state": {"method": "r²SCAN", "program": "dft", "energy_above_hull_meV_per_atom": 56, "magnetic_order": "antiferromagnetic"}, "notes_on_the_results": {"notes": ["In r²SCAN the gap is under 0.3 eV, so the crystal was relaxed again in r²SCAN+U, with a U of 1 eV on V. These results are for that crystal, and the structure that is given is the one from which it began. The new cell is 5.3% larger, and its gap on the k-mesh is 0.35 eV. HSE06 gave no electronic permittivity. The response to a field didn't converge with the k-points of our usual mesh, and no finer one was run. So PBEsol stood in for HSE06, with a U of 2.4 eV on V. In our tests PBEsol+U's value was 8 to 34% above HSE06's in seven magnets, and 81% in one with a narrow gap, so it doesn't compare well with another crystal's in HSE06.", "The second strongest line, at 253 cm⁻¹, is 87% as strong as the strongest, so a small error could make them change places.", "The Born charges, as means over directions and each element's atoms, are 1.14 for V and −0.68 for S. A line's dipole needn't follow from the mean Born charges, since their principal values run from −2.02 to 5.73 for V and from −5.05 to 2.37 for S.", "The remaining notes are on the crystal's structure and ground state.", "Another structure of this formula, one from the Materials Project in space group P-1, lies 30 meV per atom below the crystal.", "Calculated moments can open a gap as narrow as this crystal's in one that is really a metal, as r²SCAN's do in TaSe₂, though a real gap may also be wider."]}, "run_times": {"this_property": ["r²SCAN+U single point, 6 runs (32 atoms, spin-polarised): from 24 s (18 k-points) to 90 s (96 k-points) on 16 vCPUs (AMD EPYC), summing to 5.0 min.", "r²SCAN+U search for the lowest filling of the orbitals (32 atoms, 6 k-points, spin-polarised, light settings): 2.2 min on 4 vCPUs (AMD EPYC).", "r²SCAN+U relaxation (32 atoms, 40 k-points, spin-polarised, 6 steps): 2.1 min on 16 vCPUs (AMD EPYC).", "r²SCAN+U single point with band energies, 3 runs (32 atoms, 75 k-points, spin-polarised): from 61 s (bands at 15 k-points) to 3.6 min (bands at 145 k-points) on 16 vCPUs (AMD EPYC), summing to 6.2 min.", "r²SCAN+U finite-difference Γ-point phonons with their ground state (32 atoms, 75 k-points, spin-polarised): 10 h on 16 vCPUs (AMD EPYC).", "r²SCAN+U single point with Berry-phase polarisation, 97 runs (32 atoms, 100 k-points, spin-polarised): 7.6 to 34 min each on 16 vCPUs, summing to 20 h.", "HSE06 single point (32 atoms, 18 k-points, spin-polarised): 66 min on 16 vCPUs (AMD EPYC).", "HSE06 DFPT permittivity and Born charges with their ground state (32 atoms, 18 k-points, spin-polarised): 5.4 h on 32 vCPUs (AMD EPYC).", "PBEsol+U single point, 5 runs (32 atoms, spin-polarised): from 15 s (18 k-points) to 2.0 min (75 k-points) on 16 vCPUs, summing to 3.1 min.", "PBEsol+U search for the lowest filling of the orbitals (32 atoms, 6 k-points, spin-polarised, light settings): 98 s on 4 vCPUs (AMD EPYC).", "PBEsol+U single point with band energies, 3 runs (32 atoms, 75 k-points, spin-polarised): from 84 s (bands at 30 k-points) to 3.4 min (bands at 145 k-points) on 16 vCPUs (AMD EPYC), summing to 6.3 min.", "PBEsol+U DFPT permittivity and Born charges with their ground state (32 atoms, 75 k-points, 384-point k-mesh for the field's response in a reduced basis, spin-polarised): 43 min on 32 vCPUs (AMD EPYC).", "Together these used 696 vCPU-hours."]}}